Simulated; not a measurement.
{"formula": "BaCaSe2", "space_group": "R3m", "property": "band gap", "method": {"name": "HSE06, without phonons or spin–orbit coupling, but for the values that name the coupling", "program": "dft", "known_error": "In our tests on 150 semiconductors to which it gave 1 to 4 eV, HSE06 missed the measured gap by 0.3 eV on average, and was up to about 1 eV too narrow in ionic ones."}, "notes": ["In our tests on 16 gaps under 4 eV, HSE06 with the coupling was 0.2 eV narrower than measured on average, and it can be 1 eV narrower in an ionic crystal.", "Coordinates of k are in the reciprocal axes of the conventional cell."], "structure": {"cell": {"a": 4.322, "c": 22.647}, "sites": [["Ba", "3a", 0, 0, 0], ["Ca", "3a", 0, 0, 0.1694], ["Se", "3a", 0, 0, 0.5757], ["Se", "3a", 0, 0, 0.7608]], "relaxed_in": "r²SCAN+rVV10", "starting_structure": "a calculated one from the Alexandria database"}, "values": {"band_gap_eV": 2.83, "gap_type": "indirect", "valence_top_at": "Γ", "conduction_bottom_at": "zone-boundary point k = (0, 0.5, 1)", "least_direct_gap_eV": 3.29, "least_direct_gap_at": "Γ", "band_gap_with_spin_orbit_eV": 2.77}, "ground_state": {"method": "r²SCAN+rVV10", "program": "dft", "energy_above_hull_meV_per_atom": 101, "band_gap_eV": 2.31, "magnetic_order": "none"}, "notes_on_the_results": {"notes": ["The gap with spin–orbit coupling is HSE06's, less the 0.06 eV that the coupling takes from the gap in r²SCAN on this structure."]}, "run_times": {"this_property": ["HSE06 single point with band energies (4 atoms, 81 k-points, bands at 3 k-points): 10 s on 16 vCPUs (AMD EPYC).", "r²SCAN single point, 2 runs (4 atoms): 7 s (81 k-points) and 13 s (392 k-points) on 4 vCPUs (Intel Xeon).", "r²SCAN single point with band energies, 2 runs (4 atoms, 81 k-points): 7 s (bands at 8 k-points) and 14 s (bands at 68 k-points) on 4 vCPUs (Intel Xeon).", "r²SCAN+SOC single point with band energies (4 atoms, 81 k-points, with a search for the band edges over many further k-points): 8 s on 16 vCPUs (Intel Xeon).", "Together these used 7.5 vCPU-minutes.", "Of these, the runs added for a study of the band edges with spin–orbit coupling (methods run: r²SCAN, r²SCAN+SOC) used 4.9 vCPU-minutes.", "A calculation may also rest on runs that weren't added for it."]}}